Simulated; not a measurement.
{"formula": "LiRhCu6", "space_group": "P-6m2", "property": "orbital make-up of the electronic states", "method": {"name": "r²SCAN, with Löwdin's projections of the states", "program": "our DFT code", "known_error": "In our tests on 61 crystals, our DFT code and VASP agreed within 0.05 eV on a centre and 1 point on a share nine times in ten, but another choice of orbitals often changes a share by 10 to 60% of itself, and typically moves a centre by 0.1 eV, or by 0.3 for an early metal's d and 0.7 for a metal's p."}, "notes": ["Our DFT code projects the states on free atoms' orbitals, made orthogonal by Löwdin's method, and our own script averages over energy, so counts and shares are approximate.", "A shell's centre is the mean energy of the middle 80% of its filled states, over all its element's atoms, and its marks are the means around their 10% and 90% points. Its count includes its share of the bonds, so a formally empty shell has one too.", "Energies are from the Fermi level, and states are counted down to −12 eV. A shell may have gaps between its marks, so its centre is a mean and needn't be a level. Weight in a distant band can pull a mark far out, and the centre too.", "Densities of states are of both spins, and are converged to about 5%, except beside narrow peaks and in dips. Those at the Fermi level are averaged over about 0.1 eV, so beside a steep edge they take in its tail."], "caution": "Some of these results are doubtful; see the notes after them.", "values": {"filled_shells": {"Rh 4d": {"electrons_per_atom": 8.6, "centre_eV": -2.41, "lower_mark_eV": -4.8, "upper_mark_eV": -0.5}, "Cu 3d": {"electrons_per_atom": 9.8, "centre_eV": -2.83, "lower_mark_eV": -4.2, "upper_mark_eV": -1.5}}, "states_at_the_fermi_level_per_eV_per_atom": 0.43, "mean_states_per_eV_per_atom_in_ranges_from_the_fermi_level": {"−1.5 to 0 eV": 0.81, "−0.3 to 0 eV": 0.48, "0 to 0.3 eV": 0.37, "0 to 1.5 eV": 0.3}, "shares_at_the_fermi_level_percent": {"Cu 3d": 29, "Rh 4d": 25, "the rest": 45}, "states_at_the_fermi_level_per_eV_per_atom_of_its_element": {"Rh 4d": 0.87, "Cu 3d": 0.17}}, "structure": {"cell": {"a": 5.131, "c": 4.188}, "sites": [["Li", "1a", 0, 0, 0], ["Rh", "1d", "1/3", "2/3", 0.5], ["Cu", "3j", 0.5013, 0.4987, 0], ["Cu", "3k", 0.8304, 0.1696, 0.5]], "relaxed_in": "r²SCAN", "starting_structure": "a calculated one from the Alexandria database"}, "ground_state": {"method": "r²SCAN", "program": "our DFT code", "energy_above_hull_meV_per_atom": 20, "magnetic_order": "none"}, "notes_on_the_results": {"notes": ["Within 1.5 eV of the Fermi level the density of states, per eV and atom and averaged over about 0.1 eV, is highest (1.43) at the lower end of that range. Within 1.5 eV of the Fermi level it is lowest (0.22) at +0.60 eV.", "The rest of the states lies in shells that aren't named, such as most elements' outer s, or in no orbital, as between the atoms. At the Fermi level it is so large that the named shells are a poor description. Most metals' empty p shells aren't projected on, so their neighbours' counts and shares take in part of that weight."]}, "run_times": {"this_property": ["Our DFT code, r²SCAN single point with density of states (8 atoms, 576 k-points, 3,600-point k-mesh for the density of states): 90 s on 4 vCPUs (Intel Xeon)."]}}